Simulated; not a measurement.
{"material": "amorphous Nb₂O₅", "defect": "W in place of Nb", "method": "These results are calculated by density functional theory, in the hybrid HSE06 unless a key names another functional. The film is modelled by 6 periodic cells, with no surface, which were chosen from 8 for a low energy and a wide gap. First the learned potential PET-MAD-S 1.6 quenched them from the melt at about 60 K/ps, with springs to keep hot anions from pairing. r²SCAN then aged each by keeping whichever of over 100 local disturbances lowered it, and r²SCAN+rVV10 relaxed it to zero stress. Plain r²SCAN then relaxed its atoms once more. Each site is a random Nb atom of a cell. The film only relaxes about the defect, and isn't melted or annealed with it, so an impurity that was there during growth may be bonded otherwise. Our plane-wave PAW DFT code relaxed each charge at fixed volume and spin, first in r²SCAN (500 eV) from distorted starts and from the neighbouring charges' structures, and then in HSE06 (450 eV) from the best of those, at Γ. Spin–orbit coupling and zero-point motion are left out. Charged cells have Kumagai and Oba's correction, and vertical levels that of Gake et al., both in our own code, with the film's dielectric constants from perturbation theory in r²SCAN, at Γ in one to three of its cells.", "known_error": "In our tests, mostly on vacancies, H and main-group guests in oxides and nitrides, a site's thermodynamic level in HSE06 moved by 0.05 eV in VASP at the same structures (root mean square), by 0.2 in a cell four times as large, and by 0.2 with 60% more starts, which moved a mean of six sites by 0.1. Most hardly moved, and a few by 1 eV or more. Those starts moved HSE06's vertical levels by 0.4 eV, and formation energies in both HSE06 and r²SCAN by 0.2, apart from two sites in Si₃N₄. Where we compared them, HSE06's gaps of such cells lay from about 1.5 eV under measured ones (SiO₂ and AlN) to about 1 over (Nb₂O₅), so whether a level near an edge is in a real film's gap isn't settled.", "check_against_measurements": "In HSE06, eleven vertical levels in amorphous oxides were 0.9 eV from measured absorption, photoemission and detrapping energies (root mean square), which misses our bar of 0.6, though an absorption also has the attraction that these leave out. The error in a change was 1.2 eV, against 2.1 for predicting none. HSE06's thermodynamic levels in two silicate glasses failed against redox potentials in melts: under 80% of pairs were in order, and changes were worse than predicting none. A melt compensates each charge and these cells don't, and the errors follow the defect's charge, by about 1 eV for each unit.", "warnings": ["Some of these results are doubtful; see the notes after them."], "definitions": "A level is the Fermi level at which two relaxed charges are equal in energy, whatever barrier lies between them. A vertical level keeps the atoms of its first charge, and has no attraction between electron and hole. Each method's edges are its own highest filled and lowest empty levels of the same cell with nothing added. They can be tail states, and they and the film's own traps can lie on the miscoordinated atoms that a fast quench leaves. U is the level at which a charge gains an electron less that at which it loses one. It is given only at sites where every carrier is on or beside the defect, and the spin on the W changes in both steps with no bond between anions made or broken, so its mean needn't be the difference of the mean levels. A carrier counts as spread if under about half of it lies in a sphere of 15 atoms' volume. So small a cell can't hold a shallow, hydrogen-like state. A state with no unpaired electron is spin-restricted. Each method has its own state of each charge, which is the lowest that it found, except that one with a spread carrier has to be 0.7 eV lower to count, and one with a carrier trapped elsewhere 0.5 eV. Charges that weren't tried can be lower, as the film itself can trap further carriers. A bond is any contact within 0.45 Å of the covalent radii's sum that no third atom bridges at over 80°. Formation energies have the Fermi level at the method's own valence edge, and exchange atoms with bcc W and bcc Nb. They leave out what the glass itself gained, where undoing the defect shows a gain. If the W held all the change, its formal valence would be the charge plus 5. An atom's spin or share is that in its Voronoi cell.", "charges_tried": ["+1", "0", "−1", "−2"], "site": "4 of 6", "place_angstrom": [6.55, 10.57, 11.23], "bonds_of_the_Nb_that_was_there_in_r2scan": "O at 1.82, O at 1.86, O at 1.92, O at 2.02, O at 2.22, O at 2.24 Å", "the_host_cells_atoms_by_number_of_bonds_in_r2scan": {"Nb": {"5": 10, "6": 20}, "O": {"2": 56, "3": 18, "4": 1}}, "structure_before_relaxing_made_from_the_r2scan_host": {"lattice_angstrom": [[11.146, -0.055, -0.08], [-0.055, 11.798, -0.099], [-0.082, -0.099, 11.873]], "positions_angstrom": {"Nb1": [10.47, 2.58, 9.52], "Nb2": [3.68, 3.13, -0.03], "Nb3": [6.65, 0.6, 6.44], "Nb4": [0.26, 9.41, 7.47], "Nb5": [9.34, 5.57, 2.59], "Nb6": [10.39, 7.79, 9.98], "Nb7": [5.37, 7.51, 9.48], "Nb8": [9.34, 8.76, 0.7], "Nb9": [3.93, 10.33, 2.14], "Nb10": [3.1, 10.38, 9.17], "Nb11": [10.72, 11.57, 2.55], "Nb12": [5.12, 1.11, 9.78], "Nb13": [1.64, 2.27, 4.47], "Nb14": [2.14, 8.48, 4.59], "Nb15": [8.11, 5.39, 8.42], "Nb16": [1.86, 1.75, 8.07], "Nb17": [5.87, 4.78, 1.79], "Nb18": [5.63, 8.73, 5.91], "Nb19": [1.47, 5.82, 3.43], "Nb20": [4.78, 4.15, 8.22], "Nb21": [3.64, 6.84, 0.79], "Nb22": [1.7, 0.52, 11.79], "Nb23": [6.46, 5.13, 5.18], "Nb24": [0.69, 5.01, 11.75], "Nb25": [6.64, 7.96, 3.22], "Nb26": [9.17, 11.28, 8.78], "Nb27": [8.69, 2.43, 3.81], "Nb28": [9.97, 0.53, 5.99], "Nb29": [5.19, 1.92, 3.35], "O30": [2.79, 11.34, 1.15], "O31": [0.78, 3.27, 8.57], "O32": [10.88, 1.05, 7.68], "O33": [3.73, 1.15, 11.25], "O34": [7.71, 8.61, 1.93], "O35": [5.5, 10.5, 0.78], "O36": [5.22, 9.15, 3.36], "O37": [7.05, 2.05, 2.93], "O38": [9.3, 6.78, 8.54], "O39": [10.98, 8.51, 11.62], "O40": [3.54, 8.6, 1.35], "O41": [7.61, 10.67, 9.28], "O42": [3.34, 0.56, 8.66], "O43": [4.88, 2.85, 1.57], "O44": [8.71, 8.02, 10.79], "O45": [10.67, 11.26, 4.52], "O46": [3.74, 8.68, 8.97], "O47": [4.46, 7.05, 11.06], "O48": [5.46, 6.65, 2.04], "O49": [0.68, 8.82, 5.71], "O50": [0.25, 0.19, 0.81], "O51": [9.5, 3.63, 2.65], "O52": [5.95, 8.1, 7.56], "O53": [1.2, 4.05, 4.24], "O54": [2.27, 4.12, 11.06], "O55": [5.87, 1.33, 8.02], "O56": [7.53, 4.72, 1.22], "O57": [9.52, 0.96, 10.0], "O58": [4.6, 4.92, 0.31], "O59": [10.79, 3.33, 11.17], "O60": [5.64, 4.2, 3.63], "O61": [5.65, 6.83, 4.95], "O62": [2.4, 6.55, 4.9], "O63": [10.42, 2.09, 4.99], "O64": [6.57, 4.01, 8.55], "O65": [7.74, 6.12, 3.52], "O66": [3.76, 8.74, 5.72], "O67": [7.66, 5.62, 6.64], "O68": [9.22, 3.83, 8.86], "O69": [1.75, 1.43, 6.16], "O70": [8.4, 0.6, 7.42], "O71": [2.17, 2.29, 0.83], "O72": [9.35, 0.8, 2.59], "O73": [4.86, 10.95, 9.82], "O74": [3.19, 3.01, 7.8], "O75": [5.92, 10.69, 6.22], "O76": [4.64, 3.03, 10.05], "O77": [1.69, 10.52, 7.75], "O78": [6.51, 0.75, 10.94], "O79": [1.98, 6.66, 0.03], "O80": [2.07, 10.57, 10.63], "O81": [9.48, 6.91, 1.29], "O82": [2.92, 5.59, 2.27], "O83": [1.12, 1.07, 3.18], "O84": [2.67, 10.02, 3.59], "O85": [4.35, 5.82, 8.65], "O86": [4.84, 0.18, 3.02], "O87": [6.87, 6.36, 9.53], "O88": [1.31, 7.75, 3.05], "O89": [8.31, 10.37, 0.1], "O90": [0.3, 5.17, 1.65], "O91": [8.21, 0.77, 5.09], "O92": [1.15, 1.26, 10.05], "O93": [5.22, 4.37, 6.32], "O94": [7.29, 8.69, 4.86], "O95": [10.28, 9.82, 2.03], "O96": [6.2, 8.87, 10.42], "O97": [3.42, 2.43, 4.03], "O98": [10.58, 6.01, 3.82], "O99": [10.81, 5.98, 10.52], "O100": [10.35, 9.77, 9.21], "O101": [9.87, 10.46, 6.92], "O102": [5.71, 1.64, 5.25], "O103": [7.9, 3.68, 4.92], "O104": [0.57, 7.92, 8.5], "W105": [6.55, 10.57, 11.23]}}, "gap_in_hse06_ev": 4.3, "gap_in_r2scan_ev": 3.21, "levels": [{"charges": "+1/0", "above_valence_edge_in_hse06_ev": 3.88, "below_conduction_edge_in_hse06_ev": 0.42, "above_valence_edge_in_r2scan_ev": 3.03}, {"charges": "0/−1", "above_valence_edge_in_hse06_ev": 4.12, "below_conduction_edge_in_hse06_ev": 0.18, "above_valence_edge_in_r2scan_ev": 3.22}, {"charges": "−1/−2", "above_valence_edge_in_hse06_ev": 3.91, "below_conduction_edge_in_hse06_ev": 0.39, "above_valence_edge_in_r2scan_ev": 3.18, "notes_on_hse06": ["Here a carrier lies mainly on the film's atoms beyond the defect's first neighbours at charge −2, in a trap that the film has anyway or that the defect made."]}, {"charges": "0/−2", "above_valence_edge_in_hse06_ev": 4.02, "below_conduction_edge_in_hse06_ev": 0.28, "above_valence_edge_in_r2scan_ev": 3.2, "notes_on_hse06": ["Here a carrier lies mainly on the film's atoms beyond the defect's first neighbours at charge −2, in a trap that the film has anyway or that the defect made."]}], "u_by_charge_in_hse06_ev": {"0": 0.25}, "states_in_hse06": [{"charge": "+1", "unpaired_electrons": 0, "lowest_of_the_charges_tried_at_fermi_levels": "below 3.88 eV", "formation_energy_in_r2scan_ev": -0.47, "correction_included_in_hse06_ev": 0.03, "bonds_of_the_added_W": "O at 1.75, O at 1.78, O at 1.82, O at 1.94, O at 2.15, O at 2.18 Å", "unpaired_electrons_tried_in_either_method": [0], "starts": {"HSE06": 1, "r²SCAN": 6}, "largest_force_ev_per_angstrom": 0.033, "relaxed_positions_of_atoms_that_moved_over_0.15_angstrom": {"O35": [5.47, 10.51, 0.61], "O89": [8.14, 10.37, 0.08], "O95": [10.18, 9.92, 1.94]}}, {"charge": "0", "unpaired_electrons": 1, "carriers": "on or beside the defect", "lowest_of_the_charges_tried_at_fermi_levels": "above 3.88 eV and below 4.02 eV", "formation_energy_in_r2scan_ev": 2.56, "bonds_of_the_added_W": "O at 1.76, O at 1.84, O at 1.85, O at 1.96, O at 2.09, O at 2.20 Å", "atoms_with_most_spin": [{"atom": "W105", "spin": 0.35}, {"atom": "Nb9", "spin": 0.19, "from_the_added_atom_angstrom": 3.8, "bonds": "O at 1.81, O at 1.94, O at 1.98, O at 2.04, O at 2.04, O at 2.12 Å"}, {"atom": "Nb7", "spin": 0.14, "from_the_added_atom_angstrom": 3.7, "bonds": "O at 1.87, O at 1.87, O at 1.88, O at 2.07, O at 2.09, O at 2.11 Å"}], "unpaired_electrons_tried_in_either_method": [1], "starts": {"HSE06": 1, "r²SCAN": 6}, "largest_force_ev_per_angstrom": 0.02, "relaxed_positions_of_atoms_that_moved_over_0.15_angstrom": {"Nb9": [4.02, 10.33, 1.99], "O35": [5.43, 10.53, 0.63], "O89": [8.14, 10.37, 0.11], "O95": [10.2, 9.91, 1.94]}}, {"charge": "−1", "unpaired_electrons": 0, "carriers": "on or beside the defect", "formation_energy_in_r2scan_ev": 5.78, "correction_included_in_hse06_ev": 0.0, "bonds_of_the_added_W": "O at 1.77, O at 1.86, O at 1.89, O at 1.97, O at 2.06, O at 2.22 Å", "other_minima": [{"uncorrected_energy_over_this_in_hse06_ev": -0.12, "unpaired_electrons": 2, "carriers": "some away from the defect"}, {"uncorrected_energy_over_this_in_hse06_ev": -0.03, "unpaired_electrons": 2, "carriers": "some away from the defect"}, {"uncorrected_energy_over_this_in_hse06_ev": 0.07, "unpaired_electrons": 2, "carriers": "some away from the defect"}], "unpaired_electrons_tried_in_either_method": [0, 2], "starts": {"HSE06": 4, "r²SCAN": 9}, "largest_force_ev_per_angstrom": 0.015, "relaxed_positions_of_atoms_that_moved_over_0.15_angstrom": {"Nb9": [4.08, 10.33, 1.96], "O35": [5.42, 10.53, 0.63], "O41": [7.7, 10.78, 9.36], "O89": [8.15, 10.34, 0.11]}}, {"charge": "−2", "unpaired_electrons": 1, "carriers": "some trapped elsewhere in the film", "lowest_of_the_charges_tried_at_fermi_levels": "above 4.02 eV", "formation_energy_in_r2scan_ev": 8.97, "correction_included_in_hse06_ev": 0.03, "bonds_of_the_added_W": "O at 1.85, O at 1.87, O at 1.95, O at 1.98, O at 2.05, O at 2.17 Å", "atoms_with_most_spin": [{"atom": "W105", "spin": 0.96}, {"atom": "Nb29", "spin": -0.52, "from_the_added_atom_angstrom": 5.4, "bonds": "O at 1.79, O at 1.97, O at 1.99, O at 2.01, O at 2.09, O at 2.37 Å"}, {"atom": "Nb9", "spin": 0.2, "from_the_added_atom_angstrom": 3.8, "bonds": "O at 1.85, O at 1.87, O at 1.96, O at 2.01, O at 2.10, O at 2.14 Å"}, {"atom": "Nb7", "spin": 0.16, "from_the_added_atom_angstrom": 3.7, "bonds": "O at 1.86, O at 1.88, O at 1.88, O at 2.07, O at 2.09, O at 2.11 Å"}], "trapped_pairs": [{"what": "a pair of electrons", "mainly_on": [{"atom": "Nb29", "share": 0.44, "from_the_added_atom_angstrom": 5.4, "bonds": "O at 1.79, O at 1.97, O at 1.99, O at 2.01, O at 2.09, O at 2.37 Å"}]}], "other_minima": [{"uncorrected_energy_over_this_in_hse06_ev": 0.0, "unpaired_electrons": 3, "carriers": "some away from the defect"}, {"uncorrected_energy_over_this_in_hse06_ev": 0.09, "unpaired_electrons": 3}, {"uncorrected_energy_over_this_in_hse06_ev": 0.09, "unpaired_electrons": 1}], "unpaired_electrons_tried_in_either_method": [1, 3], "starts": {"HSE06": 4, "r²SCAN": 11}, "largest_force_ev_per_angstrom": 0.024, "relaxed_positions_of_atoms_that_moved_over_0.15_angstrom": {"Nb9": [4.12, 10.34, 1.98], "O41": [7.78, 10.73, 9.4], "W105": [6.58, 10.56, 11.06]}}], "notes_on_the_results": {"warnings": ["A later check found that this learned potential's quench tends to leave Nb₂O₅ too open. We haven't tested how that affects the defects."]}}